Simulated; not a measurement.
{"formula": "LiEuPSe4", "space_group": "Ama2", "property": "relaxed structure and ground state", "method": {"name": "PBE+D3", "program": "dft", "in_general": "The crystal is relaxed with density functional theory in a plane-wave PAW code, using PBE+D3, with spin. That is PBE, a GGA functional, with the D3(BJ) correction for dispersion forces. DFT starts from a learned potential's guess (PET-MAD or PET-OMat) where that lies near the starting structure, and from the starting structure too where the guess goes far. A few collinear magnetic orders are tried wherever a moment survives, and the relaxation keeps the starting symmetry unless such an order lowers it. All this is at 0 K, for perfectly ordered crystals, without zero-point energy, spin–orbit coupling or a Hubbard U.", "caveats": ["The ground state's runs didn't search the filling of the open d or f shell, so a state of lower energy, perhaps with a gap, may have been missed."]}, "caution": "Some of these results are doubtful; see the notes after them.", "structure": {"cell": {"a": 9.651, "b": 9.727, "c": 7.202}, "sites": [["Li", "4a", 0, 0, 0], ["Eu", "4a", 0, 0, 0.4723], ["P", "4b", 0.25, 0.2086, 0.9814], ["Se", "4b", 0.25, 0.0165, 0.1598], ["Se", "4b", 0.25, 0.3913, 0.1685], ["Se", "8c", 0.0547, 0.2094, 0.8114]], "relaxed_in": "PBE+D3", "starting_structure": "a calculated one from the Materials Project", "before_relaxation": {"space_group": "Ama2", "cell": {"a": 9.713, "b": 10.012, "c": 7.593}, "sites": [["Li", "4a", 0, 0, 0], ["Eu", "4a", 0, 0, 0.4746], ["P", "4b", 0.25, 0.2159, 0.9989], ["Se", "4b", 0.25, 0.0291, 0.1695], ["Se", "4b", 0.25, 0.3995, 0.1691], ["Se", "8c", 0.0569, 0.213, 0.8348]]}}, "values": {"volume_Å3_per_atom": 24.15, "density_g_per_cm3": 4.97, "formation_energy_eV_per_atom": -0.915, "band_gap_eV": 0.07, "least_direct_gap_eV": 0.08, "magnetic_order": "antiferromagnetic", "net_spin_moment_μB_per_formula_unit": 0.0, "largest_atomic_spin_moment_μB": 6.74}, "notes_on_the_results": {"notes": ["Relaxed LiEuPSe₄: space group Ama2, 14 atoms in the primitive cell, 24.15 Å³ per atom, 4.97 g/cm³", "Neighbours: Li has 4 Se (2 at 2.50 and 2 at 2.68 Å) and 1 Eu at 3.40 Å [LiSe₄, with angles of 90, 114, 118 and 129°]. Eu has 8 Se at 2.99 to 3.30 Å and 1 Li at 3.40 Å. P has 4 Se (1 at 2.23, 2 at 2.25 and 1 at 2.27 Å). Se1 has 1 P at 2.27 Å, 2 Li at 2.68 Å and 2 Eu at 3.30 Å. Se2 has 1 P at 2.23 Å and 2 Eu at 2.99 Å. Se3 has 1 P at 2.25 Å, 1 Li at 2.50 Å and 2 Eu at 3.10 and 3.22 Å.", "Formation energy: −0.915 eV per atom, from bcc Li (space group Im-3m), bcc Eu (space group Im-3m, antiferromagnetic in PBE+D3), black P (space group Cmce; measured enthalpies usually start from red P or else from white P, which lies higher) and trigonal Se (space group P3_121).", "Magnetism: undecided, since the lowest states are too close to rank with confidence. One has a net moment of 6.9 μB per formula unit, and the results here are for another, which is antiferromagnetic, with no net moment. Spins are opposed in all of the Eu–Eu pairs at 4.83 Å and in none at 6.05 Å. The spins form alternating (100) layers, 4.8 Å apart. The pairs that Se bridges at over 140° are Eu–Se–Eu at 6.05 Å (146°), all parallel. The moments within atomic spheres, whose radii are about 0.4 of each atom's shortest bond and so grow with it, are Eu ±6.74 μB.", "This is the lowest state found from nine collinear starts. On the structure relaxed from parallel spins, rougher runs with fewer k-points give the states these energies in meV per Eu, by the share of Eu–Eu pairs that are opposed: none at 4.83 Å and all at 6.05 Å, −5.9; this order (all at 4.83 Å and none at 6.05 Å), −5.8; half at 4.83 Å and half at 6.05 Å, −4.4; half at 4.83 Å and all at 6.05 Å, −4.2; parallel, 0. With the full k-points, and relaxed only where that promised a gain, this state lies 3.2 meV per Eu below parallel spins. Relaxing this order promised next to no gain, so its structure is the one to which the parallel start relaxed. The order that is lowest in the list has no final run to set against this one, so the pattern of the opposed spins is in doubt. The list leaves out further states, from −3.4 up.", "Band gap (PBE+D3): 0.07 eV, indirect, from a point near k = (0.12, 0.26, 0) to the zone-boundary point k = (0, 1, 0). The least direct gap is 0.08 eV, at the zone-boundary point k = (0, 1, 0). But PBE puts europium's filled 4f states too high, so the real gap may be much wider. Here k is in the reciprocal axes of the conventional cell."], "on_the_method": {"caveats": ["The least direct gap is 0.08 eV, at the zone-boundary point k = (0, 1, 0). But PBE puts europium's filled 4f states too high, so the real gap may be much wider.", "Relaxing this order promised next to no gain, so its structure is the one to which the parallel start relaxed. The order that is lowest in the list has no final run to set against this one, so the pattern of the opposed spins is in doubt."]}}, "run_times": {"this_calculation": ["PBE+D3 single point, 7 runs (14 atoms, spin-polarised): from 12 s (32 k-points) to 27 s (128 k-points, light settings) on 4 vCPUs (AMD EPYC), summing to 2.6 min.", "PBE+D3 single point, 9 runs (spin-polarised): from 15 s (28 atoms, 48 k-points, light settings) to 45 s (28 atoms, 50 k-points, light settings) on 16 vCPUs, summing to 4.4 min.", "PBE+D3 relaxation (14 atoms, 108 k-points, spin-polarised, 7 steps): 47 s on 16 vCPUs (AMD EPYC).", "PBE+D3 single point with band energies, 3 runs (14 atoms, 256 k-points, spin-polarised): from 31 s (bands at 15 k-points) to 1.9 min (bands at 215 k-points) on 16 vCPUs, summing to 3.5 min.", "s-dftd3, D3 dispersion energies at several volumes (14 atoms): 2 s on 4 vCPUs (AMD EPYC).", "Together these used 2.5 vCPU-hours."]}}